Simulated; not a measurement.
{"formula": "KV2O4(SeO3)", "space_group": "Pnma", "property": "refractive index and optical absorption", "method": {"name": "r²SCAN+U by independent particles, moved to HSE06's gap, without excitons, local fields, phonons or spin–orbit coupling", "program": "dft", "known_error": "We have no test on magnets, and in our tests on 54 other crystals with direct gaps over 1.2 eV, it missed the refractive index measured below the gap by 3% on average."}, "notes": ["In a magnet one shift for all transitions is crude, and those within an ion's own shell, which colour many such crystals, are missing.", "The onsets share the error of HSE06's gap. In our tests on seven magnetic oxides of Ti or V, HSE06's gap was 0.9 to 2.2 eV wider than the measured one.", "The remaining notes are on the crystal's structure and ground state.", "r²SCAN+U can choose the wrong magnetic order, or give one to a crystal that really has none.", "A U can give moments to a compound with one d electron that really has none, as it does the metal SrVO₃, and VO₂, whose ions really pair."], "caution": "Some of these results are doubtful; see the notes after them.", "structure": {"cell": {"a": 18.069, "b": 5.431, "c": 6.981}, "sites": [["K", "4c", 0.0327, 0.25, 0.2457], ["V", "4c", 0.1169, 0.25, 0.7322], ["V", "4c", 0.3109, 0.25, 0.9487], ["Se", "4c", 0.351, 0.25, 0.4801], ["O", "4c", 0.0358, 0.25, 0.6353], ["O", "4c", 0.2218, 0.25, 0.8967], ["O", "4c", 0.3658, 0.25, 0.7281], ["O", "8d", 0.0918, 0.5119, 0.931], ["O", "8d", 0.1667, 0.0033, 0.5757]], "relaxed_in": "r²SCAN+U (U = 1 eV on V)", "starting_structure": "a calculated one from the Materials Project"}, "values": {"refractive_index_at_long_wavelengths": 1.9, "electronic_permittivity": 3.62, "refractive_index_at_589_nm": 1.96, "refractive_index_at_589_nm_by_polarisation": {"along a": 1.97, "along b": 2.0, "along c": 1.92}, "birefringence_at_long_wavelengths": 0.062, "birefringence_at_589_nm": 0.077, "abbe_number": 20, "onset_of_direct_absorption_at_1_per_μm_eV": 3.45, "onset_above_band_gap_eV": 0.02, "onset_of_direct_absorption_at_10_per_μm_eV": 3.64, "direct_absorption_at_589_nm_per_μm": 0, "efficiency_of_an_ideal_solar_cell_0.5_μm_thick_by_direct_absorption_percent": 1.5}, "ground_state": {"method": "r²SCAN+U", "program": "dft", "energy_above_hull_meV_per_atom": 0, "magnetic_order": "antiferromagnetic"}, "notes_on_the_results": {"notes": ["Every transition is moved up by 1.38 eV, which makes the least direct gap 3.43 eV, as in HSE06. That is also its band gap.", "The transition across r²SCAN+U's least direct gap is weak: its Kane energy 2|p|²/m is 0.04 eV, as a mean over polarisations (0.00 along a, 0.12 along b and 0.00 along c). That is summed over the 4 transitions within about 0.03 eV of the lowest. The first transition at that point whose mean Kane energy is 1 eV or more lies 1.80 eV higher.", "The polarisations' onsets lie close together: their spread, from where one reaches 1 per μm to where all do, is 0.08 eV.", "Up to 10 eV, the mean ε₂, smoothed by 0.1 eV, has peaks of 1.1 at 3.7 eV, 0.67 at 4.4 eV, 4.3 at 6.8 eV and 4.1 at 8.1 eV.", "The order of its spins splits polarisations that the given structure makes alike, so the spread of the onsets is unsure, and the birefringence may owe something to that order."]}, "run_times": {"this_property": ["HSE06 single point with band energies (88 atoms, 4 k-points, bands at 1 k-point, spin-polarised): 89 s on 32 vCPUs (AMD EPYC).", "r²SCAN+U single point with independent-particle optics (88 atoms, 30 k-points, 733 bands, k·p interpolation between the k-points, spin-polarised): 9.2 min on 16 vCPUs (AMD EPYC).", "r²SCAN+U single point with independent-particle optics (88 atoms, 30 k-points, 1 k-point for the optics, 207 empty bands, spin-polarised): 6.3 min on 16 vCPUs (AMD EPYC).", "Together these used 4.9 vCPU-hours."]}}